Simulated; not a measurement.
{"formula": "Rb2B10O14(OH)4·H2O", "space_group": "P-1", "property": "orbital make-up of the electronic states", "method": {"name": "r²SCAN, with Löwdin's projections of the states", "program": "our DFT code", "known_error": "In our tests on 61 crystals, our DFT code and VASP agreed within 0.05 eV on a centre and 1 point on a share nine times in ten, but another choice of orbitals often changes a share by 10 to 60% of itself, and typically moves a centre by 0.1 eV, or by 0.3 for an early metal's d and 0.7 for a metal's p."}, "notes": ["Our DFT code projects the states on free atoms' orbitals, made orthogonal by Löwdin's method, and our own script averages over energy, so counts and shares are approximate.", "A shell's centre is the mean energy of the middle 80% of its filled states, over all its element's atoms, and its marks are the means around their 10% and 90% points. Its count includes its share of the bonds, so a formally empty shell has one too.", "What a shell has below the lowest energy that is counted, as in the 2s bands of N, O and F, is left out, so its count can be short.", "Energies are from the valence-band top, and states are counted down to −12 eV, or −17 for Rb 4p. A shell may have gaps between its marks, so its centre is a mean and needn't be a level. Weight in a distant band can pull a mark far out, and the centre too.", "The shares of the highest filled and the lowest empty state are means over any states that are degenerate with them. Those within 0.3 eV can differ, since a flatter band nearby can outweigh that state.", "These states are calculated without spin–orbit coupling, which would split Rb 4p.", "The remaining notes are on the crystal's structure and ground state.", "The gap in r²SCAN is typically 20 to 30% too narrow, by our tests."], "caution": "Some of these results are doubtful; see the notes after them.", "values": {"filled_shells": {"Rb 4p": {"electrons_per_atom": 6.0, "centre_eV": -7.74, "lower_mark_eV": -7.8, "upper_mark_eV": -7.5}, "H 1s": {"electrons_per_atom": 0.4, "centre_eV": -6.2, "lower_mark_eV": -7.8, "upper_mark_eV": -3.4}, "B 2p": {"electrons_per_atom": 1.1, "centre_eV": -4.63, "lower_mark_eV": -7.3, "upper_mark_eV": -2.0}, "O 2p": {"electrons_per_atom": 4.9, "centre_eV": -2.82, "lower_mark_eV": -7.2, "upper_mark_eV": -0.5}}, "shares_within_0.3_eV_of_the_valence_band_top_percent": {"O 2p": 97, "B 2p": 2, "the rest": 1}, "shares_within_0.3_eV_of_the_conduction_band_bottom_percent": {"H 1s": 11, "O 2p": 2, "B 2p": 2, "the rest": 84}, "shares_of_the_highest_filled_state_percent": {"O 2p": 98, "B 2p": 1, "the rest": 1}, "shares_of_the_lowest_empty_state_percent": {"H 1s": 11, "B 2p": 1, "O 2p": 1, "the rest": 87}}, "structure": {"cell": {"a": 7.602, "b": 9.236, "c": 12.104, "alpha": 99.62, "beta": 106.99, "gamma": 91.56}, "sites": [["Rb", "2i", 0.0097, 0.4564, 0.2426], ["Rb", "2i", 0.4026, 0.2087, 0.7092], ["H", "2i", 0.0861, 0.8272, 0.5934], ["H", "2i", 0.1207, 0.3694, 0.4984], ["H", "2i", 0.2824, 0.8503, 0.7758], ["H", "2i", 0.1464, 0.9742, 0.7794], ["H", "2i", 0.2406, 0.1133, 0.1312], ["H", "2i", 0.3596, 0.9158, 0.0225], ["B", "2i", 0.0838, 0.146, 0.9738], ["B", "2i", 0.0871, 0.8415, 0.4334], ["B", "2i", 0.0973, 0.8392, 0.2307], ["B", "2i", 0.1335, 0.6723, 0.0578], ["B", "2i", 0.2787, 0.0259, 0.3992], ["B", "2i", 0.3108, 0.5431, 0.5588], ["B", "2i", 0.325, 0.4572, 0.0587], ["B", "2i", 0.4626, 0.2564, 0.3995], ["B", "2i", 0.4891, 0.7415, 0.9689], ["B", "2i", 0.4924, 0.6361, 0.7659], ["O", "2i", 0.007, 0.742, 0.9799], ["O", "2i", 0.02, 0.7873, 0.3166], ["O", "2i", 0.0276, 0.7762, 0.5106], ["O", "2i", 0.0512, 0.1054, 0.8569], ["O", "2i", 0.1991, 0.9093, 0.7266], ["O", "2i", 0.1752, 0.7147, 0.1745], ["O", "2i", 0.1899, 0.4425, 0.4738], ["O", "2i", 0.2106, 0.965, 0.4768], ["O", "2i", 0.205, 0.5529, 0.0057], ["O", "2i", 0.2125, 0.0762, 0.0473], ["O", "2i", 0.2422, 0.9598, 0.2861], ["O", "2i", 0.3403, 0.5445, 0.6753], ["O", "2i", 0.3775, 0.4613, 0.1752], ["O", "2i", 0.3838, 0.3541, 0.9831], ["O", "2i", 0.3893, 0.1537, 0.4476], ["O", "2i", 0.4097, 0.2636, 0.2838], ["O", "2i", 0.4026, 0.6452, 0.5195], ["O", "2i", 0.4154, 0.7276, 0.8509], ["O", "2i", 0.4432, 0.8427, 0.0495]], "relaxed_in": "r²SCAN", "starting_structure": "a measured one from the Crystallography Open Database"}, "ground_state": {"method": "r²SCAN", "program": "our DFT code", "energy_above_hull_meV_per_atom": 0, "magnetic_order": "none"}, "notes_on_the_results": {"notes": ["The highest energy at which Rb 4p holds most of the states is −7.63 eV, with no empty range between that and the next filled states.", "The rest of the states lies in shells that aren't named, such as most elements' outer s, or in no orbital, as between the atoms. At the conduction-band bottom it is so large that the named shells are a poor description. Most metals' empty p shells aren't projected on, so their neighbours' counts and shares take in part of that weight.", "The remaining notes are on the crystal's structure and ground state.", "The crystal's relaxation moved far from the starting structure."]}, "run_times": {"this_property": ["Our DFT code, r²SCAN single point with density of states (74 atoms, 36 k-points, 240-point k-mesh for the density of states): 7.0 min on 16 vCPUs (Intel Xeon)."]}}